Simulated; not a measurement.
{"formula": "Rb2SnBr6", "space_group": "Fm-3m", "property": "the band gap in LAK, TASK, mTASK or HLE17, semilocal stand-ins for a hybrid", "method": {"name": "a meta-GGA made for gaps, starting from the crystal as relaxed in r²SCAN+rVV10", "program": "VASP 6.6.1", "settings": {"functional": "mTASK"}, "run_in": "mTASK", "in_general": "Each meta-GGA is self-consistent on the ground state's structure and magnetic order, without spin–orbit coupling. Against measured gaps, our mean signed errors for s–p semiconductors and for insulators over 4.5 eV were: TASK +0.1 and −0.5 eV, mTASK +0.4 and +0.5, LAK −0.2 and −2.4, HLE17 −0.3 and −1.7, and r²SCAN −0.6 and −2.5. All were low for oxides with empty d shells, and TASK averaged −0.7 in oxides and fluorides. VASP gives the levels, and our own scripts find the band edges. Any check in GPAW calls Libxc through a wrapper of our own for LAK and HLE17, and makes some of its PAW files afresh."}, "structure": {"cell": {"a": 10.588}, "sites": [["Rb", "8c", 0.25, 0.25, 0.25], ["Sn", "4a", 0, 0, 0], ["Br", "24e", 0.2468, 0, 0]], "relaxed_in": "r²SCAN+rVV10", "starting_structure": "a calculated one from the Materials Project"}, "values": {"band_gap_in_mTASK_in_eV": 2.56, "excess_of_the_least_direct_gap_over_the_band_gap_in_mTASK_in_eV": 0}, "notes_on_the_results": {"notes": ["Band gap in mTASK, by VASP, on the structure that r²SCAN+rVV10 gave: 2.56 eV, direct, at Γ.", "Band gap in r²SCAN+rVV10 itself, by our DFT code in the ground state: 1.55 eV, direct, at Γ."]}, "run_times": {"this_calculation": ["VASP, mTASK ground state and band-edge search (9 atoms, 3×3×3 k-mesh): 87 s on 16 vCPUs (Intel Xeon)."]}}